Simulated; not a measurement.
{"formula": "LiAlAs2O7", "space_group": "C2", "property": "Pockels effect", "method": {"name": "r²SCAN perturbation theory for χ⁽²⁾, the Raman tensors, the Born charges and the vibrations at Γ, in a clamped cell at 0 K and at low optical frequency", "program": "The DFT code, with our own scripts for combining those by Veithen, Gonze and Ghosez's formula", "known_error": "In our tests on ten bulk crystals with gaps over 1.5 eV in r²SCAN, a main entry was typically 16% from the measured one and 0.6 to 1.3 times it, but three or four times off against films of AlN and GaN, and other entries were rougher."}, "notes": ["r is in Voigt's notation, with x along a, y along b and z normal to both. Symmetry gives the entries that aren't listed, and all change sign in the inverted crystal.", "Each largest value is over all polarisations of the light and directions of the field. The field's sense, which isn't given, is the one that makes r positive, and its parts' signs follow that.", "A field E changes the refractive index n by −n³rE/2.", "The electrons' and the ions' parts are given for the six largest entries only.", "The remaining notes are on the crystal's structure and ground state.", "The gap in r²SCAN is typically 20 to 30% too narrow, by our tests."], "structure": {"cell": {"a": 6.595, "b": 8.008, "c": 4.642, "beta": 104.28}, "sites": [["Li", "2a", 0, 0, 0], ["Al", "2a", 0, 0.3749, 0], ["As", "4c", 0.2142, 0.7175, 0.406], ["O", "2b", 0, 0.8115, 0.5], ["O", "4c", 0.1056, 0.1972, 0.2706], ["O", "4c", 0.1487, 0.5302, 0.2641], ["O", "4c", 0.2459, 0.3583, 0.8418]], "relaxed_in": "r²SCAN", "starting_structure": "a calculated one from the Materials Project"}, "values": {"largest_r_pm_per_V": 3.9, "largest_n3r_pm_per_V": 21.2, "largest_n3r_over_the_permittivity_along_the_field_pm_per_V": 1.51, "of_the_largest_r": {"light_polarised": "at θ = 81° from z and φ = 134° from x", "field": "at θ = 50° from z and φ = 173° from x", "electrons_part_pm_per_V": 0.64, "ions_part_pm_per_V": 3.26, "clamped_permittivity_along_the_field": 15.3, "vibrations_that_give_most": [{"frequency_cm-1": 80, "part_pm_per_V": 1.56, "kinetic_energy": "53% on O and 41% on Li"}, {"frequency_cm-1": 247, "part_pm_per_V": 0.97, "kinetic_energy": "61% on O and 30% on As"}]}, "of_the_largest_n3r_over_the_permittivity": {"light_polarised": "at θ = 77° from z and φ = 137° from x", "field": "at θ = 73° from z and φ = 137° from x", "refractive_index": 1.758, "r_pm_per_V": 3.05, "electrons_part_pm_per_V": 0.64, "ions_part_pm_per_V": 2.41, "clamped_permittivity_along_the_field": 11.0, "vibrations_that_give_most": [{"frequency_cm-1": 80, "part_pm_per_V": 0.92, "kinetic_energy": "53% on O and 41% on Li"}, {"frequency_cm-1": 247, "part_pm_per_V": 0.8, "kinetic_energy": "61% on O and 30% on As"}]}, "r_pm_per_V": {"r61": -2.85, "r63": 2.5, "r32": -0.95, "r41": 0.93, "r12": -0.61, "r43": -0.25, "r52": 0.09, "r22": -0.04}, "electrons_parts_pm_per_V": {"r61": -0.49, "r63": 0.24, "r32": -0.51, "r41": 0.24, "r12": -0.47, "r43": -0.51}, "ions_parts_pm_per_V": {"r61": -2.36, "r63": 2.26, "r32": -0.44, "r41": 0.69, "r12": -0.14, "r43": 0.27}, "refractive_indices_for_light_polarised": {"along b": 1.746, "at θ = 23° from z and φ = 0° from x": 1.747, "at θ = 67° from z and φ = 180° from x": 1.768}}, "ground_state": {"method": "r²SCAN", "program": "dft", "energy_above_hull_meV_per_atom": 0, "magnetic_order": "none"}, "notes_on_the_results": {"notes": ["The electrons' response keeps r²SCAN's own gap, which is about 4.3 eV on its k-mesh, though a mesh can miss the band edges. The cell is clamped, as above its acoustic resonances, so the part that a piezoelectric strain adds is left out.", "An assumed error of 0.06 eV/Å² in the force constants could change the largest r by about 0.41 pm/V.", "The product n³r is largest for about the same light and field as r."]}, "run_times": {"this_property": ["r²SCAN DFPT Raman tensors and χ⁽²⁾ with their ground state (11 atoms, 36 k-points, 5×5×5 k-mesh for the density and further k-points of its own for the field's response): 22 s on 16 vCPUs (AMD EPYC).", "r²SCAN DFPT Γ-point phonons, permittivity and Born charges with their ground state (11 atoms, 80 k-points, further k-points of its own for the field's response): 16 s on 16 vCPUs (AMD EPYC).", "Together these used 10 vCPU-minutes."]}}